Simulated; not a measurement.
{"formula": "SrEuZrTiO6", "space_group": "F-43m", "property": "Bader charges", "method": {"name": "r²SCAN, with Bader's analysis of the density", "program": "our DFT code", "known_error": "In our tests on over 100 crystals, our DFT code's and VASP's mean charges of an element differed by 0.01 e in the median, and by about 0.3 e at most, in perchlorates, where our DFT code's match a calculation with all the electrons."}, "notes": ["A Bader charge is not an oxidation state: in a salt it's usually smaller, and in an alloy it also counts how the atoms share the space.", "Our own script averages the atoms' charges, and gives any maximum of the density on a bond between two like atoms of a non-metal or metalloid to those atoms.", "Electrons between the atoms, as in an electride, count as an atom's unless the density has a maximum there.", "The remaining notes are on the crystal's structure and ground state.", "r²SCAN can make the volume of a compound of divalent Eu 5% too small.", "r²SCAN can choose the wrong magnetic order in a metal."], "caution": "The crystal's structure or ground state is in some doubt; see the notes after the results.", "values": {"mean_charges_e": {"Sr": 1.63, "Eu": 1.68, "Zr": 2.61, "Ti": 2.34, "O": -1.38}, "mean_basin_volumes_Å3": {"Sr": 16.5, "Eu": 17.8, "Zr": 9.5, "Ti": 6.6, "O": 13.3}}, "structure": {"cell": {"a": 8.042}, "sites": [["Sr", "4a", 0, 0, 0], ["Eu", "4b", 0.5, 0.5, 0.5], ["Zr", "4c", 0.25, 0.25, 0.25], ["Ti", "4d", 0.75, 0.75, 0.75], ["O", "24g", 0.5072, 0.25, 0.25]], "relaxed_in": "r²SCAN", "starting_structure": "a calculated one from the Materials Project"}, "ground_state": {"method": "r²SCAN", "program": "our DFT code", "energy_above_hull_meV_per_atom": 51, "magnetic_order": "ferromagnetic", "kind_of_order_is_decided_in_this_method": false}, "notes_on_the_results": {"notes": ["The remaining notes are on the crystal's structure and ground state.", "The magnetic order is undecided, since the lowest states are too close to rank with confidence.", "r²SCAN puts europium's filled 4f states too high, which often closes a gap, and then makes its magnetic order unreliable. In that functional the crystal's electrons nearly fill whole bands, so the real one may well be a semiconductor."]}, "run_times": {"this_property": ["Our DFT code, r²SCAN single point with Bader charges (10 atoms, 864 k-points, spin-polarised): 96 s on 4 vCPUs (Intel Xeon)."]}}